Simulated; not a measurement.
{"formula": "Li2GeAs2", "space_group": "P2_1/c", "property": "electric field gradients and quadrupole couplings", "method": {"name": "r²SCAN", "program": "dft", "known_error": "In our tests on 74 crystals, 83 quadrupole couplings of various elements lay typically 10% from the measured ones, and within 25% four times in five, though small ones can be far off."}, "notes": ["The gradients are for atoms at rest. Vzz is the tensor's principal value of largest size. A coupling is the size of eQVzz/h, for the isotope's tabulated quadrupole moment Q (Stone, IAEA, INDC(NDS)-0833, 2021). A site's number counts its element's sites in the structure's order."], "caution": "Some of these results are doubtful; see the notes after them.", "values": {"sites": {"Li1": {"Vzz_1e21_V_per_m2": -0.143, "asymmetry": 0.82, "isotope": "7Li", "quadrupole_coupling_size_MHz": 0.138, "highest_NQR_line_MHz": 0.077}, "Li2": {"Vzz_1e21_V_per_m2": 0.26, "asymmetry": 0.22, "isotope": "7Li", "quadrupole_coupling_size_MHz": 0.247, "highest_NQR_line_MHz": 0.125}, "Ge": {"Vzz_1e21_V_per_m2": -5.98, "asymmetry": 0.37, "isotope": "73Ge", "quadrupole_coupling_size_MHz": 28.3, "highest_NQR_line_MHz": 4.67}, "As1": {"Vzz_1e21_V_per_m2": 26.7, "asymmetry": 0.11, "Vzz_axis": "towards a neighbouring Ge", "isotope": "75As", "quadrupole_coupling_size_MHz": 201, "highest_NQR_line_MHz": 101}, "As2": {"Vzz_1e21_V_per_m2": -17.6, "asymmetry": 0.24, "Vzz_axis": "towards a neighbouring Li", "isotope": "75As", "quadrupole_coupling_size_MHz": 132, "highest_NQR_line_MHz": 66.8}}}, "structure": {"cell": {"a": 9.465, "b": 6.74, "c": 6.523, "beta": 92.49}, "sites": [["Li", "4e", 0.0348, 0.218, 0.0024], ["Li", "4e", 0.2239, 0.6492, 0.8848], ["Ge", "4e", 0.3669, 0.084, 0.8347], ["As", "4e", 0.1349, 0.5171, 0.2257], ["As", "4e", 0.3995, 0.0757, 0.2121]], "relaxed_in": "r²SCAN", "starting_structure": "a calculated one from the Alexandria database"}, "ground_state": {"method": "r²SCAN", "program": "dft", "energy_above_hull_meV_per_atom": 41, "magnetic_order": "none"}, "notes_on_the_results": {"notes": ["By Löwdin's projections, As1's p orbital along the axis of Vzz holds 1.08 electrons, and the two across it 1.66 each on average; As2's p orbital along the axis of Vzz holds 1.47 electrons, and the two across it 1.08 each on average. These counts move charge from anions to cations, so they compare only between sites with like neighbours, and to about 0.03 electron. In our tests such counts followed large changes of a gradient, but not always those of about 10%.", "Where the asymmetry is near 1, Vzz's sign and axis say little.", "The remaining notes are on the crystal's structure and ground state.", "The crystal's relaxation moved far from the starting structure.", "At its size, the gap in r²SCAN is typically 20 to 40% too narrow, by our tests, and can be under half the real one."]}, "run_times": {"this_property": ["r²SCAN single point with electric field gradients (20 atoms, 96 k-points): 12 s on 16 vCPUs (Intel Xeon).", "r²SCAN single point (20 atoms, 96 k-points): 10 s on 16 vCPUs (AMD EPYC).", "Together these used 5.9 vCPU-minutes."]}}